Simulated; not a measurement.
{"formula": "Nb6CoAs2", "space_group": "P-62m", "property": "orbital make-up of the electronic states", "method": {"name": "r²SCAN, with Löwdin's projections of the states", "program": "our DFT code", "known_error": "In our tests on 61 crystals, our DFT code and VASP agreed within 0.05 eV on a centre and 1 point on a share nine times in ten, but another choice of orbitals often changes a share by 10 to 60% of itself, and typically moves a centre by 0.1 eV, or by 0.3 for an early metal's d and 0.7 for a metal's p."}, "notes": ["Our DFT code projects the states on free atoms' orbitals, made orthogonal by Löwdin's method, and our own script averages over energy, so counts and shares are approximate.", "A shell's centre is the mean energy of the middle 80% of its filled states, over all its element's atoms, and its marks are the means around their 10% and 90% points. Its count includes its share of the bonds, so a formally empty shell has one too.", "Energies are from the Fermi level, and states are counted down to −12 eV, or −17 for Nb 4d, As 4s and As 4p. A shell may have gaps between its marks, so its centre is a mean and needn't be a level. Weight in a distant band can pull a mark far out, and the centre too.", "Densities of states are of both spins, and are converged to about 5%, except beside narrow peaks and in dips. Those at the Fermi level are averaged over about 0.1 eV, so beside a steep edge they take in its tail.", "The rest of the states lies in shells that aren't named, such as most elements' outer s, or in no orbital, as between the atoms. Most metals' empty p shells aren't projected on, so their neighbours' counts and shares take in part of that weight.", "The remaining notes are on the crystal's structure and ground state.", "r²SCAN puts the magnetic metals Cr, Fe and Co too low in energy beside many of their compounds, so one that has been made can seem unstable, most of all where that element is among its competing phases."], "values": {"filled_shells": {"Nb 4d": {"electrons_per_atom": 4.3, "centre_eV": -2.6, "lower_mark_eV": -5.4, "upper_mark_eV": -0.6}, "Co 3d": {"electrons_per_atom": 7.8, "centre_eV": -2.65, "lower_mark_eV": -3.6, "upper_mark_eV": -1.0}, "As 4s": {"electrons_per_atom": 1.4, "centre_eV": -12.62, "lower_mark_eV": -13.2, "upper_mark_eV": -10.0}, "As 4p": {"electrons_per_atom": 3.5, "centre_eV": -4.89, "lower_mark_eV": -6.3, "upper_mark_eV": -2.5}}, "states_at_the_fermi_level_per_eV_per_atom": 0.83, "mean_states_per_eV_per_atom_in_ranges_from_the_fermi_level": {"−1.5 to 0 eV": 0.71, "−0.3 to 0 eV": 0.71, "0 to 0.3 eV": 0.8, "0 to 1.5 eV": 0.83}, "shares_at_the_fermi_level_percent": {"Nb 4d": 76, "Co 3d": 14, "As 4p": 5, "As 4s": 1, "the rest": 5}, "states_at_the_fermi_level_per_eV_per_atom_of_its_element": {"Nb 4d": 0.94, "Co 3d": 1.07, "As 4s": 0.022, "As 4p": 0.18}}, "structure": {"cell": {"a": 7.039, "c": 3.468}, "sites": [["Nb", "3f", 0.4111, 0, 0], ["Nb", "3g", 0.7529, 0, 0.5], ["Co", "1a", 0, 0, 0], ["As", "2d", "1/3", "2/3", 0.5]], "relaxed_in": "r²SCAN", "starting_structure": "a calculated one from the Alexandria database"}, "ground_state": {"method": "r²SCAN", "program": "our DFT code", "energy_above_hull_meV_per_atom": 48, "magnetic_order": "none"}, "notes_on_the_results": {"notes": ["Within 1.5 eV of the Fermi level the density of states, per eV and atom and averaged over about 0.1 eV, is highest (1.29) at +0.80 eV. It stays above half of that from −0.23 to +0.97 eV. Within 1.5 eV of the Fermi level it is lowest (0.40) at −0.55 eV."]}, "run_times": {"this_property": ["Our DFT code, r²SCAN single point with density of states (9 atoms, 360 k-points, 2,299-point k-mesh for the density of states): 25 s on 16 vCPUs (AMD EPYC)."]}}